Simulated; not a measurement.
{"formula": "Sr(VO)2(PO4)2·4H2O", "space_group": "Cc", "property": "band gap", "method": {"name": "HSE06, without phonons or spin–orbit coupling", "program": "dft", "known_error": "In our tests on seven magnetic oxides of Ti or V, HSE06's gap was 0.9 to 2.2 eV wider than the measured one."}, "notes": ["The least direct gap is taken within one spin.", "HSE06's band edges were sought on its k-mesh, at points where the ground state's bands lie at or near their edges, and where its own levels pointed to a narrower gap. So a place that symmetry doesn't fix is usually taken from those bands, and is only rough.", "Excitations within a partly filled d shell can absorb light far below this gap.", "Coordinates of k are in the reciprocal axes of the conventional cell.", "The remaining notes are on the crystal's structure and ground state.", "r²SCAN+U can choose the wrong magnetic order, or give one to a crystal that really has none.", "A U can give moments to a compound with one d electron that really has none, as it does the metal SrVO₃, and VO₂, whose ions really pair."], "caution": "The crystal's structure or ground state is in some doubt; see the notes after the results.", "structure": {"cell": {"a": 9.015, "b": 8.996, "c": 12.818, "beta": 100.48}, "sites": [["Sr", "4a", 0.0067, 0.1902, 0.0009], ["V", "4a", 0.1226, 0.1098, 0.7044], ["V", "4a", 0.1484, 0.3853, 0.2925], ["H", "4a", 0.0575, 0.144, 0.4488], ["H", "4a", 0.2254, 0.5014, 0.5004], ["H", "4a", 0.2049, 0.0682, 0.5059], ["H", "4a", 0.1967, 0.3403, 0.5409], ["H", "4a", 0.3415, 0.288, 0.0595], ["H", "4a", 0.2966, 0.3166, 0.9345], ["H", "4a", 0.4176, 0.0039, 0.4323], ["H", "4a", 0.4327, 0.0248, 0.0549], ["P", "4a", 0.386, 0.1403, 0.2455], ["P", "4a", 0.3864, 0.3598, 0.7478], ["O", "4a", -0.002, 0.4619, 0.8169], ["O", "4a", 0.0044, 0.2287, 0.3264], ["O", "4a", 0.0992, 0.0874, 0.5135], ["O", "4a", 0.111, 0.3689, 0.1663], ["O", "4a", 0.1381, 0.1164, 0.8306], ["O", "4a", 0.2136, 0.3957, 0.4786], ["O", "4a", 0.2591, 0.315, 1.0008], ["O", "4a", 0.2588, 0.0533, 0.1765], ["O", "4a", 0.277, 0.2558, 0.6757], ["O", "4a", 0.3053, 0.4561, 0.8186], ["O", "4a", 0.3243, 0.2442, 0.323], ["O", "4a", 0.3886, 0.0404, 0.4977], ["O", "4a", 0.4599, 0.4544, 0.6705], ["O", "4a", 0.4655, 0.2278, 0.167]], "relaxed_in": "r²SCAN+U (U = 1 eV on V)", "starting_structure": "a measured one from the Crystallography Open Database"}, "values": {"band_gap_eV": 3.8, "gap_type": "indirect", "valence_top_at": "Γ", "conduction_bottom_at": "zone-boundary point k = (0, 1, 0)", "least_direct_gap_eV": 3.98, "least_direct_gap_at": "near k = (0.27, 0.22, −0.57)", "sizes_of_the_largest_moments_within_atomic_spheres_μB": {"V": 0.72, "O": 0.11}}, "ground_state": {"method": "r²SCAN+U", "program": "dft", "energy_above_hull_meV_per_atom": 0, "band_gap_eV": 2.11, "magnetic_order": "ferromagnetic", "kind_of_order_is_decided_in_this_method": false}, "notes_on_the_results": {"notes": ["Both edges belong to the majority spin.", "The remaining notes are on the crystal's structure and ground state.", "The magnetic order is undecided, since the lowest states are too close to rank with confidence.", "The gap depends on the order: in r²SCAN+U and on the same k-points, another state, with opposed spins and no net moment, has a gap that is 0.23 eV wider."]}, "run_times": {"this_property": ["HSE06 single point with band energies (54 atoms, 16 k-points, bands at 4 k-points, spin-polarised): 2.3 min on 16 vCPUs (AMD EPYC)."]}}